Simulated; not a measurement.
{"formula": "Fe2P", "space_group": "P-62m", "property": "the elastic constants, and the bulk, shear and Young's moduli", "method": {"name": "small strains, starting from the crystal as relaxed in r²SCAN+D3", "program": "our DFT code", "run_in": "r²SCAN+D3", "as_run": ["Our DFT code strained the relaxed crystal, in r²SCAN+D3."], "in_general": "The cell is strained slightly along each independent direction, its atoms are relaxed, and the elastic constants are read from the stresses, in the ground state's own method and magnetic order. The moduli are Hill's means for a dense polycrystal at 0 K. They say how a perfect crystal gives at first, and nothing of when it yields or breaks. Our DFT code, VASP or ABINIT gives the forces and stresses, and our own scripts fit the constants to them. Outside our DFT code they also relax the atoms, and they correct VASP's stress for its cutoff."}, "notes": ["Our DFT code strained the relaxed crystal, in r²SCAN+D3."], "values": {"bulk_modulus_in_GPa": 237, "shear_modulus_in_GPa": 123, "Young's_modulus_in_GPa": 314}, "structure": {"cell": {"a": 5.759, "c": 3.384}, "sites": [["Fe", "3f", 0.4129, 0, 0], ["Fe", "3g", 0.743, 0, 0.5], ["P", "1a", 0, 0, 0], ["P", "2d", "1/3", "2/3", 0.5]], "relaxed_in": "r²SCAN+D3", "starting_structure": "a measured one from the Crystallography Open Database"}, "notes_on_the_results": {"notes": ["Elastic constants in GPa (atoms relaxed under strains of about 2%, x along a and y in the plane of a and b): C₁₁ = 404, C₁₂ = 163, C₁₃ = 162, C₃₃ = 355, C₄₄ = 135.", "A polycrystal, by Hill's mean: bulk modulus 237 GPa, shear modulus 123 GPa, Young's modulus 314 GPa, Poisson's ratio 0.28."]}, "run_times": {"this_calculation": ["Our DFT code, r²SCAN+D3 relaxation in a fixed cell for the elastic constants, 5 runs (9 atoms, 2,880 k-points, spin-polarised): from 95 s (3 steps) to 16 min (5 steps) on 16 vCPUs, summing to 36 min."]}}